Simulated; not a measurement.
{"formula": "CsAsP2O8", "space_group": "P-3", "property": "Bader charges", "method": {"name": "r²SCAN, with Bader's analysis of the density", "program": "our DFT code", "known_error": "In our tests on over 100 crystals, our DFT code's and VASP's mean charges of an element differed by 0.01 e in the median, and by about 0.3 e at most, in perchlorates, where our DFT code's match a calculation with all the electrons."}, "notes": ["Sites are numbered by element in the order of the structure's list, and are given only where an element's atoms differ by 0.05 e or more.", "A Bader charge is not an oxidation state: in a salt it's usually smaller, and in an alloy it also counts how the atoms share the space.", "Our own script averages the atoms' charges, and gives any maximum of the density on a bond between two like atoms of a non-metal or metalloid to those atoms.", "The remaining notes are on the crystal's structure and ground state.", "The gap in r²SCAN is typically 20 to 30% too narrow, by our tests."], "values": {"mean_charges_e": {"Cs": 0.92, "As": 3.06, "P": 3.88, "O": -1.47}, "charges_of_unlike_sites_e": {"O1": -1.55, "O2": -1.44}, "mean_basin_volumes_Å3": {"Cs": 37.0, "As": 5.5, "P": 2.9, "O": 15.0}}, "structure": {"cell": {"a": 4.667, "c": 9.271}, "sites": [["Cs", "1a", 0, 0, 0], ["As", "1b", 0, 0, 0.5], ["P", "2d", "1/3", "2/3", 0.324], ["O", "2d", "1/3", "2/3", 0.1645], ["O", "6g", 0.0451, 0.3341, 0.3844]], "relaxed_in": "r²SCAN", "starting_structure": "a calculated one from the Open Quantum Materials Database"}, "ground_state": {"method": "r²SCAN", "program": "our DFT code", "energy_above_hull_meV_per_atom": 0, "magnetic_order": "none"}, "notes_on_the_results": {"notes": ["The basins leave out 4% of the cell, where the density is under 0.001 electrons per bohr³."]}, "run_times": {"this_property": ["Our DFT code, r²SCAN single point with Bader charges (12 atoms, 243 k-points): 19 s on 4 vCPUs (Intel Xeon)."]}}